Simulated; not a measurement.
{"formula": "Mg3V2Si4O14", "space_group": "C2/c", "property": "relaxed structure and formation energy", "method": {"name": "r²SCAN+U (U = 1 eV on V)", "program": "dft", "known_error": "On oxides and halides with a U in our tests, it missed measured formation enthalpies by 0.03 eV per atom and volumes by 1% on average. Its competing phases and elements may have used any of our builds. Put on one zero, their energies agreed within 0.13 meV per atom in nine of ten, but about one magnetic run in fifty ended in another state."}, "notes": ["A learned potential took the relaxation's first steps, and DFT finished it. No distortion of lower symmetry was looked for, except any that an order of spins or orbitals brings, so the crystal may be unstable against one.", "The hull is built from a list of measured and predicted phases of these elements, in the same method. Most of those were relaxed by a learned potential and then loosely by DFT, which in a few left the potential's cell as it was.", "The energies of the metals with a U, and of O₂, F₂ and Cl₂, each have a shift that is fitted to measured formation enthalpies.", "A label such as Mg1 counts that element's sites, in the structure's order.", "The formation energy is relative to hcp Mg, V's fitted energy, diamond Si and O₂'s fitted energy.", "In our tests on oxides, the gap in r²SCAN with a U missed measured ones by 0.5 eV on average, and was about as often too wide as too narrow.", "r²SCAN+U can choose the wrong magnetic order, or give one to a crystal that really has none."], "caution": "Some of these results are doubtful; see the notes after them.", "structure": {"cell": {"a": 16.632, "b": 7.571, "c": 9.795, "beta": 123.67}, "sites": [["Mg", "4e", 0, 0.3937, 0.25], ["Mg", "8f", 0.1737, 0.0975, 0.3967], ["V", "4a", 0, 0, 0], ["V", "4e", 0, 0.8055, 0.25], ["Si", "8f", 0.1194, 0.3584, 0.1016], ["Si", "8f", 0.1824, 0.2802, 0.7073], ["O", "8f", 0.0483, 0.412, 0.9125], ["O", "8f", 0.0703, 0.2268, 0.1709], ["O", "8f", 0.0804, 0.0362, 0.9206], ["O", "8f", 0.1022, 0.1434, 0.6894], ["O", "8f", 0.1549, 0.4781, 0.7338], ["O", "8f", 0.1996, 0.2892, 0.5611], ["O", "8f", 0.2179, 0.2812, 0.1248]], "relaxed_in": "r²SCAN+U (U = 1 eV on V)", "before_relaxation": {"source": "a calculated one from the Materials Project", "space_group": "C2/c", "cell": {"a": 16.824, "b": 7.687, "c": 9.868, "beta": 123.95}, "sites": [["Mg", "4e", 0, 0.3886, 0.25], ["Mg", "8f", 0.1767, 0.0949, 0.4048], ["V", "4a", 0, 0, 0], ["V", "4e", 0, 0.7978, 0.25], ["Si", "8f", 0.1209, 0.3592, 0.104], ["Si", "8f", 0.1829, 0.283, 0.7089], ["O", "8f", 0.0488, 0.4179, 0.915], ["O", "8f", 0.0731, 0.2258, 0.1743], ["O", "8f", 0.0816, 0.0393, 0.9226], ["O", "8f", 0.1001, 0.1525, 0.6869], ["O", "8f", 0.1599, 0.4811, 0.7412], ["O", "8f", 0.2002, 0.2915, 0.5623], ["O", "8f", 0.2186, 0.285, 0.1228]]}}, "values": {"formation_energy_eV_per_atom": -2.925, "energy_above_hull_meV_per_atom": 92, "band_gap_eV": 1.43, "gap_is_direct": true, "least_direct_gap_eV": 1.43, "density_g_per_cm3": 3.31, "volume_Å3_per_atom": 11.16, "magnetic_order": "ferromagnetic", "kind_of_order_is_decided_in_this_method": false, "net_moment_μB_per_formula_unit": 4.0, "dimensions_of_bonding": 3, "is_polar": false, "nearest_neighbours_Å": {"Si–O": 1.6, "V–O": 1.88, "Mg–O": 1.97}, "neighbours": {"Mg1": "4 O (2 at 1.98 and 2 at 2.14 Å) [MgO₄, with angles of 84, 102, 108 and 132°; 2 more O at 2.84 Å]", "Mg2": "5 O (4 at 1.97 to 2.14 and 1 at 2.49 Å)", "V1": "6 O (2 at 1.90, 2 at 2.00 and 2 at 2.22 Å) [VO₆ octahedron, uneven bonds, angles 84 to 96°]", "V2": "6 O (2 at 1.88, 2 at 2.11 and 2 at 2.12 Å, the nearest two 101° apart)", "Si1 and Si2": "4 O at 1.60 to 1.65 Å [SiO₄ tetrahedron, angles 100 to 118°]", "O1": "1 Si at 1.60 Å, 1 Mg at 1.98 Å and 1 V at 2.11 Å", "O2": "1 Si at 1.65 Å, 2 Mg at 2.14 Å and 1 V at 2.22 Å", "O3": "2 V at 1.88 and 1.90 Å and 1 Mg at 1.97 Å", "O4": "1 Si at 1.62 Å, 2 V at 2.00 and 2.12 Å and 1 Mg at 2.49 Å", "O5 and O7": "2 Si at 1.63 to 1.65 Å (125 to 129° apart)", "O6": "1 Si at 1.61 Å and 2 Mg at 2.03 and 2.09 Å"}, "shortest_distances_of_other_pairs_Å": {"V–V": 2.86, "Si–Si": 2.91, "Mg–Si": 3.05, "Mg–V": 3.12, "V–Si": 3.12, "Mg–Mg": 3.19}, "lowest_mixture_of_other_formulas": [{"formula": "MgSiO3", "space_group": "P2_1/c", "share_of_atoms": 0.652, "formation_energy_eV_per_atom": -3.158, "structure_is_from": "the Materials Project"}, {"formula": "V2SiO5", "space_group": "Fddd", "share_of_atoms": 0.348, "formation_energy_eV_per_atom": -2.754, "structure_is_from": "Alexandria"}], "energy_above_that_mixture_meV_per_atom": 92}, "notes_on_the_results": {"notes": ["Through its 4 O, Mg1 shares an edge with 1 V, and corners with 2 Mg (Mg–O–Mg 101°), 2 V and 4 Si. Through its 5 O, Mg2 shares edges with 1 Mg and 2 V, and corners with 1 Mg (Mg–O–Mg 101°), 1 V and 4 Si. Through its 6 O, V1 shares edges with 2 Mg and 2 V, and corners with 4 Mg and 4 Si. Through its 6 O, V2 shares edges with 3 Mg and 2 V, and corners with 4 Si. Through its 4 O, each Si shares corners with 3 Mg, 2 V and 2 Si (Si–O–Si 125 to 129°).", "No other structure of this formula was found to lie lower.", "The magnetic order is undecided, since the lowest states are too close to rank with confidence.", "Occupations of the d shells' natural orbitals, out of 1 for each spin, with U = 1 eV on V: V1, majority 0.99, 0.97, 0.30, 0.21, 0.17 and minority 0.24, 0.16, 0.11, 0.09, 0.05; V2, majority 0.96 × 2, 0.27, 0.24, 0.19 and minority 0.23, 0.18, 0.12, 0.07 × 2.", "The electrons with a U may settle in several states, and this is the lowest that a search found in this cell.", "The band gap is direct, at the zone-boundary point k = (1, 0, 0). Both edges of the gap belong to the majority spin. Here k is in the reciprocal axes of the conventional cell."]}, "run_times": {"relaxation_and_ground_state": ["The learned potential PET-OMat, first guess at the structure, which DFT may not use (46 atoms): 17 s on 4 vCPUs (AMD EPYC).", "r²SCAN+U single point, 23 runs: from 6 s (46 atoms, 16 k-points, spin-polarised, light settings) to 3.0 min (92 atoms, 64 k-points, spin-polarised) on 16 vCPUs, summing to 16 min.", "r²SCAN+U search for the lowest filling of the orbitals, 2 runs (46 atoms, 9 k-points, spin-polarised, light settings): 53 s to 5.2 min each on 4 vCPUs (Intel Xeon).", "r²SCAN+U relaxation, 2 runs (46 atoms, 24 k-points, spin-polarised): 20 s (6 steps) and 74 s (10 steps) on 16 vCPUs (AMD EPYC).", "r²SCAN+U single point with band energies, 2 runs (46 atoms, 128 k-points, spin-polarised): 36 s (bands at 14 k-points) and 78 s (bands at 66 k-points) on 16 vCPUs (AMD EPYC).", "Together these used 5.5 vCPU-hours."]}}